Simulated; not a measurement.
{"fragment": "CH2CH2OH", "formula": "C2H5O", "covered_by": "Me-amd*, 5 in the cell, or 3.1 a nm²", "abbreviations": {"Me-amd": "N,N'-dimethylacetamidinate, C4H9N2"}, "face": "Ru(0001)", "about": "Part of a network of reactions for the thermal atomic layer deposition of Ru on itself. The slab was cut from the crystal at rev-vdW-DF2's lattice (a = 2.711, c = 4.276 Å), and is 6.4 Å thick, with its lowest 50% of atoms held. In rev-vdW-DF2's tests of this slab with Cl, CO and an adatom, a finer k-mesh than the energies' moved an energy of adsorption by up to 0.01 eV (0.5%), a wider cell (where the site was the same) by 0.01 eV (0.6%), and more held layers by 0.07 eV (3.3%), where the percentages are of those energies' mean size.", "method": "Plane-wave PAW DFT in our DFT code. rev-vdW-DF2 made the structures and vibrations, from starts that learned potentials proposed, and r²SCAN+rVV10, optB88-vdW and RPBE are single points on those structures. optB88-vdW is close kin to rev-vdW-DF2, so their agreement shows little. RPBE has no dispersion, so it binds large fragments too weakly, to the slab and to each other. A star marks what is adsorbed. Energies are electronic, with no zero-point energy unless they say so. PET-MAD ran with D3 dispersion. The slab is Ru100, with its lowest 50 atoms held, in a cell of 1.59 nm² by 25 Å, with a dipole correction. Its k-mesh is 2×2 shifted for structures and 3×3 shifted for energies, which are extrapolated from a Gaussian smearing of 0.2 eV. Each energy had a search for lower electronic states. rev-vdW-DF2's also tested for a magnet, and the other methods have spin only where it found one. In a bond or a structure the slab's atoms are marked (s) and the layer's (l), and z is from the slab's highest atom under the layer alone. Atoms count as bonded within 1.22 times the sum of their covalent radii plus 0.1 Å, and hollows of different stacking aren't told apart. Wavenumbers are with the slab held still, so by the reduced mass the stretch of a bond to one of its atoms is too low, by up to about half where that atom is much the lighter. The layer is held still too, so the stretch of a heavy atom's bond to one of its light atoms can be several times too low. The layer's copies are spectators, and whatever the equation names is added to them. Every structure has that same count, which stay whole on the slab but are arranged anew, and its energy is taken against the layer alone, as its own search arranged it, which needn't be the lowest way. What is added can squeeze the spectators into the rest of a small cell, which can cost more than on a wide face at this coverage. Only a metal atom that is added, bare or in a complex, may bond to spectators, and not if one of its ligands is their like. Any other bond to one counts as another species, and so as another step. Whether such a layer would form, or last at a process's temperature, isn't tested here.", "the_layer_alone_in_rev-vdW-DF2": {"copies_by_their_bonds": {"N to 1 Ru (×2)": 3, "N to 1 Ru; N to 2 Ru": 2}}, "known_errors": ["Against 9 binding energies of H, O and small molecules on Ru, Rh and Ir, derived from measurements, the mean absolute error was 0.33 eV (29% of the mean size) in rev-vdW-DF2, 0.49 (43%) in r²SCAN+rVV10, 0.33 (29%) in optB88-vdW and 0.29 (25%) in RPBE. In rev-vdW-DF2, all of them were too strong. RPBE's error is mostly that of NH₃ and two alkanes, which it binds too weakly or not at all. In rev-vdW-DF2, 7 differences between them of over 0.2 eV (0.61 on average) were 25% off, and 100% had the right sign. So rev-vdW-DF2 missed our pass mark (0.2 eV and 25%, with differences under 50% off and 85% right in sign). Trends between faces are barely tested. No measured case had a halogen, a precursor or a large ligand, or was on Mo or a compound.", "That check is of clean faces. Among spectators only two values were checked, water's binding among O on Ru and CO's barrier to burning among O on Rh (with 0.44 of a layer, against the measured 0.5), and the mean absolute error was 0.18 eV (20% of the mean size) in rev-vdW-DF2, 0.33 (37%) in r²SCAN+rVV10, 0.18 (21%) in optB88-vdW and 0.27 (30%) in RPBE. These are too few for a pass.", "A lower arrangement may exist. A fragment that is no step's reactant has seldom had such a start.", "Of 161 random states and tops on covered faces, a search twice as long from another seed found one lower by over 0.1 eV for 29 (18%), by 1.12 eV at most, and only a higher one for 25. It found one for 1 of the 2 that had none.", "In 14 random cases with no spin in the narrower cells, VASP's r²SCAN+rVV10 gave the saddles' heights over their two ends within 0.008 eV of this program's on average (1.0% of their mean size), and 0.04 eV at worst."], "search": "The learned potential PET-MAD relaxed 73 starts, and then 32 changes to the lowest. Some were set aside, as it broke up (4 starts); a spectator broke up (3 starts). Another learned potential relaxed the lowest again. DFT relaxed 4 of the proposed structures.", "reaction": "2 CH4(g) + H2O(g) → CH2CH2OH* + 2.5 H2(g)", "its_energy_eV": {"covered": {"rev-vdW-DF2": 2.29, "r²SCAN+rVV10": 2.25, "optB88-vdW": 2.28, "RPBE": 4.38, "range": "2.13 eV, 76% of their mean size (0.04 eV without RPBE)", "signs": "agree"}, "clean": {"rev-vdW-DF2": 1.19, "r²SCAN+rVV10": 1.17, "optB88-vdW": 1.22, "RPBE": 2.5}}, "rise_from_the_clean_face_eV": {"rev-vdW-DF2": 1.09, "r²SCAN+rVV10": 1.08, "optB88-vdW": 1.06, "RPBE": 1.87, "range": "0.81 eV, 64% of their mean size (0.03 eV without RPBE)", "signs": "agree"}, "in_rev-vdW-DF2": {"bonded": "C to 2 Ru", "bonded_on_the_clean_face": "C to 2 Ru; H to 1 Ru; O to 1 Ru", "bonds_to_the_slab_Å": {"C1–Ru(s)": [2.15, 2.51]}, "own_bonds_Å": {"C1–H2": 1.13, "C1–H3": 1.14, "C1–C4": 1.54, "C4–H5": 1.11, "C4–H6": 1.1, "C4–O7": 1.42, "O7–H8": 1.0}, "bader_charge_e": -0.41, "bader_charges_e": {"C1": -0.26, "H2": -0.03, "H3": -0.04, "C4": 0.53, "H5": -0.03, "H6": 0.01, "O7": -1.08, "H8": 0.49}, "work_function_eV": {"the_layer_alone": 2.63, "with_it": 2.82}, "wavenumbers_cm-1": "106 129 153 164 272 385 473 476 633 879 922 1000 1138 1198 1232 1263 1323 1353 1436 2517 2626 2853 2931 3144", "to_the_nearest_spectators_Å": ["H3–H(l) 2.06", "H3–H(l) 2.14", "O7–H(l) 2.47"], "structure_Å": "C1 0.00 0.00 1.74; H2 -0.16 -1.11 1.90; H3 -1.05 0.43 1.86; C4 0.80 0.46 2.98; H5 0.23 0.24 3.91; H6 1.74 -0.12 3.00; O7 1.07 1.86 3.03; H8 1.32 2.12 2.10; Ru(s) -1.60 0.56 -0.11; Ru(s) 1.06 0.54 -0.05; H(l) -2.66 0.09 3.10; H(l) -1.46 1.98 3.28; H(l) 3.10 3.26 3.09"}, "notes": ["Some of the clean face's values are from a cell of another width."], "run_times": ["a search for a fragment's layers with the learned potential PET-MAD (220 atoms): 5,787 s on 16 vCPUs (AMD EPYC).", "anneals by molecular dynamics, and relaxations with a learned potential, and not DFT (175 atoms): 136 s on one shared H100.", "relaxations with a learned potential, and not DFT, 2 runs (175 to 183 atoms): 3 s each on one shared H100.", "rev-vdW-DF2 relaxation of a slab in our DFT code, 8 runs (175 to 183 atoms): 212 to 838 s each on 16 vCPUs (AMD EPYC, Intel Xeon).", "rev-vdW-DF2 single point on a slab in our DFT code, with a search for lower electronic states, 3 runs (175 to 183 atoms): 58 to 2,171 s each on 16 vCPUs (AMD EPYC, Intel Xeon).", "a search for a fragment's poses with the learned potential PET-MAD (108 atoms): 520 s on 16 vCPUs (Intel Xeon).", "a search for a fragment's poses among spectators with the learned potential PET-MAD (183 atoms): 1,081 s on 16 vCPUs (AMD EPYC).", "r²SCAN+rVV10 single point on a slab in our DFT code, with a search for lower electronic states, 2 runs (175 to 183 atoms): 311 to 486 s each on 16 vCPUs (AMD EPYC).", "optB88-vdW single point on a slab in our DFT code, with a search for lower electronic states, 2 runs (175 to 183 atoms): 117 to 263 s each on 16 vCPUs (AMD EPYC, Intel Xeon).", "RPBE single point on a slab in our DFT code, with a search for lower electronic states, 2 runs (175 to 183 atoms): 86 to 124 s each on 16 vCPUs (AMD EPYC).", "rev-vdW-DF2 force constants of an adsorbate by finite differences in our DFT code, 2 runs (183 atoms): 1,379 to 1,916 s each on 16 vCPUs (AMD EPYC, Intel Xeon)."]}